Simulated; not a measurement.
{"material": "HfO2 with Sr on 6.25% of the cation sites and compensating vacancies on 3.12% of the O sites, as a (001) film at +2% biaxial strain", "wanted": "its permittivity, stiffness and piezoelectric constants", "series": ["HfO2 with n Sr on cation sites and n anion vacancies, in a cell of 32 formula units, as a (001) film at +2% strain: the number n changes", "Fluorite oxides with 2 Sr on cation sites and 2 anion vacancies, in a cell of 32 formula units, as a (001) film at +2% strain: the host changes", "HfO2 with 2 Sr on cation sites and 2 anion vacancies, in a cell of 32 formula units, as a (001) film: the strain changes", "HfO2 with 2 X on cation sites and 2 anion vacancies, in a cell of 32 formula units, as a (001) film at +2% strain: the element X changes"], "method": "Plane-wave PAW DFT in our DFT code, at 0 K, in a neutral periodic cell of 32 formula units, Hf30Sr2O62, with a smooth cutoff centred at 570 eV (510 in HSE06). Structures were searched with the learned potential PET-MAD, and relaxed on the forces of r²SCAN+rVV10. The cations are in one fixed quasi-random arrangement. Vacancies and guest anions are on the lowest sites that a search of each stress-free phase found. The search for the tetragonal phase leans against forms in which Hf and Zr lose their eighth bond, so such a form can lie lower. The film is a bulk cell with no surfaces, whose plane is held at this strain from the same composition's stress-free polar phase (positive is tensile). It can stretch and shear out of that plane. The other phases are clamped to that plane, each in the lowest of the orientations that fit it best. One that wasn't found may last in an orientation that fits less well. Values in r²SCAN, PBEsol and LDA are each relaxed again in that functional, on its own lattice. Gaps are between the last filled and the first empty level on four k-points that include Γ, after a search for lower electronic states, and HSE06's are on the r²SCAN+rVV10 structures. Optical permittivities and Born charges are by perturbation theory, on k-points that our DFT code refines. The ions' harmonic response, the stiffness and the Berry phases are by finite differences on the k-point (¼, ¼, ¼).", "definitions": "Permittivities are relative and at fixed strain, stiffnesses are at fixed field, and piezoelectric constants are the proper ones. All are those of one domain, with no part from moving walls, hopping defects or a change of phase. Axes 1, 2 and 3 are x, y and z, which lie along or near each cell's a, b and c. In the polar phase a is the long axis, and c points along the polarisation as counted from the fluorite structure. The tetragonal phase has a cell like the fluorite's, and its fourfold axis is that of its largest shift, which is usually a. d33f is along the normal of the film, with the plane across it clamped. A mean is a third of the trace. Stiffnesses are the slopes of the stress in the strained state, and C13 is that of σ3. The effective polar frequency is that at which one vibration with all the Born charges' strength would give the ions' part of the permittivity. The shifts are means along axis 3, for a field or a strain along it, and linearity is tested only there. Coordinations are Hoppe's effective ones.", "known_errors": ["Mean errors of r²SCAN+rVV10 against measurements at room temperature, with marks that were set beforehand: monoclinic and polar fluorites' static permittivity, 17% on 4 values (mark 25%); bulk yttria-stabilised zirconia's static permittivity, 21% on 4 values (mark 20%) and 44% on 1 change with doping, which misses; doped tetragonal and cubic films' static permittivity, 41% on 6 values (mark 25%), which misses; yttria-stabilised zirconia's optical permittivity, 9% on 1 value (mark 10%).", "For HfO2 and its alloys alone, the sizes were off by these amounts: static permittivity −31 to +145% (8 values).", "For ZrO2 and its alloys alone, the sizes were off by these amounts: static permittivity −11 to +27% (6 values); optical permittivity +9% (1 value).", "Laboratories differ by up to about half on these permittivities. Stiffnesses, piezoelectric constants, strained films and uncompensated vacancies weren't checked against measurements.", "Against denser k-meshes, in one or two doped cells, the semilocal permittivities, stiffnesses and e33 moved by 0.2% at most, and the shears' e by under 2%, but the one k-point splits tetragonal HfO2's two equal principal values by up to 6%.", "In 16 polar cells VASP, along our DFT code's patterns of shifts, differed on average by 2.9% in the ions' part of ε33, 3.7% in e33 and 0.6% in C33.", "In 3 doped hafnias, the standard deviation between two or three quasi-random arrangements was 0 to 2% in the monoclinic phase's mean static permittivity, 1 to 5% in the polar one's, 18 to 39% in the tetragonal one's and 7 to 43% in e33.", "In 5 doped zirconias, the standard deviation between two or three quasi-random arrangements was 0 to 1% in the monoclinic phase's mean static permittivity, 1 to 10% in the polar one's, 2 to 7% in the tetragonal one's and 3 to 32% in e33."], "phases": {"polar orthorhombic (Pca2₁)": {"mean_static_permittivity": {"r²SCAN+rVV10": 23.7, "r²SCAN": 25.2, "PBEsol": 25.3, "LDA": 23.3}, "static_permittivity_normal_to_the_film": {"r²SCAN+rVV10": 24.7, "r²SCAN": 26.3, "PBEsol": 26.0, "LDA": 23.7}, "static_permittivity_11_22_33": {"r²SCAN+rVV10": [21.4, 25.1, 24.7], "r²SCAN": [22.3, 26.8, 26.3], "PBEsol": [22.8, 27.2, 26.0], "LDA": [21.2, 25.0, 23.7]}, "mean_optical_permittivity": {"r²SCAN+rVV10": 4.6, "r²SCAN": 4.57, "PBEsol": 5.0, "LDA": 5.03}, "e33_C_per_m2": {"r²SCAN+rVV10": -1.99, "r²SCAN": -2.07, "PBEsol": -1.93, "LDA": -1.93}, "e31_C_per_m2": {"r²SCAN+rVV10": -2.71, "r²SCAN": -3.48, "PBEsol": -2.72, "LDA": -2.01}, "e32_C_per_m2": {"r²SCAN+rVV10": -2.05, "r²SCAN": -2.33, "PBEsol": -2.02, "LDA": -1.77}, "e15_C_per_m2": {"r²SCAN+rVV10": -0.72, "r²SCAN": -0.97, "PBEsol": -0.72, "LDA": -0.48}, "e24_C_per_m2": {"r²SCAN+rVV10": 0.25, "r²SCAN": 0.13, "PBEsol": 0.28, "LDA": 0.38}, "d33f_pm_per_V": {"r²SCAN+rVV10": -6.04, "r²SCAN": -6.44, "PBEsol": -6.11, "LDA": -5.85}, "C11_C22_C33_GPa": {"r²SCAN+rVV10": [248, 334, 332], "r²SCAN": [182, 320, 327], "PBEsol": [234, 319, 318], "LDA": [299, 344, 332]}, "C23_C13_C12_GPa": {"r²SCAN+rVV10": [98, 71, 72], "r²SCAN": [90, 49, 44], "PBEsol": [96, 71, 69], "LDA": [107, 95, 99]}, "C44_C55_C66_GPa": {"r²SCAN+rVV10": [85, 61, 92], "r²SCAN": [80, 47, 83], "PBEsol": [78, 56, 86], "LDA": [85, 71, 98]}, "gap_eV": {"r²SCAN+rVV10": 4.0, "r²SCAN": 4.07, "PBEsol": 3.54, "LDA": 3.49, "HSE06": 5.11}, "lattice_constants_A": {"r²SCAN+rVV10": [5.363, 5.122, 5.036], "r²SCAN": [5.379, 5.136, 5.056], "PBEsol": [5.359, 5.123, 5.033], "LDA": [5.311, 5.081, 4.981]}, "what_explains_them_in_r²SCAN+rVV10": {"volume_per_cation_site_A3": 34.58, "density_g_per_cm3": 9.786, "by_element": {"Sr": {"coordination": 6.2, "bond_A": 2.466, "bader_charge_e": 1.6, "mean_born_charge_e": 2.63, "shift_against_O_pm_per_MV_per_cm": 0.75, "shift_against_O_pm_per_percent_of_strain": -2.45}, "Hf": {"coordination": 6.4, "bond_A": 2.134, "bader_charge_e": 2.72, "mean_born_charge_e": 5.14, "shift_against_O_pm_per_MV_per_cm": 0.9, "shift_against_O_pm_per_percent_of_strain": -1.32}, "O": {"coordination": 3.2, "bond_A": 2.138, "bader_charge_e": -1.37, "mean_born_charge_e": -2.57}}, "mean_stress_in_the_plane_GPa": 7.7, "anions'_mean_polar_shift_A": 0.256, "vacancies'_and_guest_anions'_sites": [{"what": "anion vacancy", "bonded_sites": ["Hf", "Hf", "Sr"], "nearest_dopant_A": 2.1, "nearest_vacancy_A": 7.0}, {"what": "anion vacancy", "bonded_sites": ["Hf", "Hf", "Sr"], "nearest_dopant_A": 2.1, "nearest_vacancy_A": 7.0}], "effective_polar_frequency_per_cm": 275, "ions'_part_of_the_permittivity_33": {"linear": 20.2, "between fields of ±1 MV/cm": 20.2}, "with_the_ions_clamped": {"e33_C_per_m2": 0.49, "C33_GPa": 408}, "ions'_part_of_e33_C_per_m2": {"linear": -2.47, "between strains of ±0.5%": -2.48}}}, "tetragonal (P4₂/nmc)": {"not_found": "It distorted past our own limits for counting it as that phase. It ended 0.43 Å rms from the pure tetragonal phase, with 7 atoms over 0.7 Å from its sites, and 25% of the way to the antipolar phase."}, "monoclinic (P2₁/c)": {"orientation": "It has its long axis (when stress-free) in the film's plane and its twofold axis in the film's plane.", "mean_static_permittivity": {"r²SCAN+rVV10": 17.7, "r²SCAN": 18.1, "PBEsol": 18.5, "LDA": 17.7}, "static_permittivity_normal_to_the_film": {"r²SCAN+rVV10": 19.3, "r²SCAN": 19.7, "PBEsol": 20.3, "LDA": 19.4}, "static_permittivity's_principal_values": {"r²SCAN+rVV10": [15.3, 18.2, 19.5], "r²SCAN": [15.7, 18.6, 19.9], "PBEsol": [16.1, 19.1, 20.5], "LDA": [15.2, 18.2, 19.8]}, "mean_optical_permittivity": {"r²SCAN+rVV10": 4.45, "r²SCAN": 4.42, "PBEsol": 4.81, "LDA": 4.84}, "gap_eV": {"r²SCAN+rVV10": 3.95, "r²SCAN": 4.04, "PBEsol": 3.5, "LDA": 3.42, "HSE06": 5.05}, "lattice_constants_A": {"r²SCAN+rVV10": [5.363, 5.122, 5.153], "r²SCAN": [5.379, 5.136, 5.166], "PBEsol": [5.359, 5.123, 5.153], "LDA": [5.311, 5.081, 5.109]}, "what_explains_them_in_r²SCAN+rVV10": {"angles_deg": [89.8, 98.6, 90.0], "volume_per_cation_site_A3": 34.99, "density_g_per_cm3": 9.673, "by_element": {"Sr": {"coordination": 5.9, "bond_A": 2.401, "bader_charge_e": 1.59, "mean_born_charge_e": 2.63, "shift_against_O_pm_per_MV_per_cm": 0.59}, "Hf": {"coordination": 6.4, "bond_A": 2.115, "bader_charge_e": 2.71, "mean_born_charge_e": 5.08, "shift_against_O_pm_per_MV_per_cm": 0.61}, "O": {"coordination": 3.3, "bond_A": 2.122, "bader_charge_e": -1.36, "mean_born_charge_e": -2.54}}, "mean_stress_in_the_plane_GPa": -0.7, "vacancies'_and_guest_anions'_sites": [{"what": "anion vacancy", "bonded_sites": ["Hf", "Hf", "Sr"], "nearest_dopant_A": 2.0, "nearest_vacancy_A": 2.8}, {"what": "anion vacancy", "bonded_sites": ["Hf", "Hf", "Sr"], "nearest_dopant_A": 2.1, "nearest_vacancy_A": 2.8}], "effective_polar_frequency_per_cm": 329, "ions'_part_of_the_permittivity_33": {"linear": 14.7, "between fields of ±1 MV/cm": 14.8}}}}, "changes": {"from": "HfO2 with Sr on 6.25% of the cation sites and compensating vacancies on 3.12% of the O sites, as a (001) film at 0% biaxial strain", "the polar phase's static permittivity normal to the film": {"r²SCAN+rVV10": 2.2, "r²SCAN": 3.1, "PBEsol": 2.5, "LDA": 1.6, "methods_agree_on_the_sign": "yes"}, "the polar phase's e33, in C/m²": {"r²SCAN+rVV10": -0.6, "r²SCAN": -0.81, "PBEsol": -0.63, "LDA": -0.46, "methods_agree_on_the_sign": "yes"}, "the polar phase's d33 with its plane clamped, in pm/V": {"r²SCAN+rVV10": -2.19, "r²SCAN": -2.97, "PBEsol": -2.36, "LDA": -1.79, "methods_agree_on_the_sign": "yes"}}, "r²SCAN+rVV10_structure_of_the_polar_phase": {"cell_A": [[10.726, 0.0, 0.0], [0.0, 10.244, 0.0], [0.011, 0.004, 10.072]], "fractional_positions": {"Sr": "0.9997 0.0092 0.0018; 0.7502 0.5074 0.7554", "Hf": "0.9838 0.9904 0.5002; 0.0179 0.7553 0.7505; 0.0204 0.7522 0.2470; 0.9856 0.4854 0.9945; 0.9783 0.4963 0.5035; 0.0098 0.2599 0.7459; 0.0097 0.2708 0.2710; 0.7703 0.9871 0.7439; 0.7670 0.9972 0.2535; 0.7443 0.7682 0.0209; 0.7348 0.7613 0.4947; 0.7666 0.4918 0.2472; 0.7307 0.2519 0.9958; 0.7304 0.2566 0.5027; 0.4860 0.9855 0.9973; 0.4804 0.9921 0.4971; 0.5001 0.7643 0.7396; 0.5159 0.7552 0.2496; 0.4908 0.4911 0.0036; 0.4861 0.4863 0.5027; 0.5138 0.2521 0.7476; 0.5174 0.2551 0.2501; 0.2575 0.9891 0.7546; 0.2650 0.9886 0.2520; 0.2373 0.7513 0.9984; 0.2313 0.7557 0.4989; 0.2644 0.4881 0.7439; 0.2690 0.4891 0.2497; 0.2527 0.2624 0.9906; 0.2332 0.2537 0.4986", "O": "0.8508 0.8401 0.8680; 0.8886 0.8539 0.6239; 0.8627 0.8627 0.3781; 0.8804 0.8442 0.1352; 0.9497 0.5907 0.8267; 0.8255 0.6015 0.5507; 0.9353 0.5865 0.3138; 0.8132 0.5845 0.0572; 0.8767 0.3340 0.8861; 0.8859 0.3535 0.6211; 0.8614 0.3575 0.3783; 0.8940 0.3593 0.1334; 0.9273 0.0877 0.7872; 0.8107 0.0834 0.5572; 0.9372 0.0923 0.3132; 0.8073 0.0981 0.0828; 0.6083 0.8599 0.8806; 0.6318 0.8869 0.6284; 0.6080 0.8892 0.3774; 0.6363 0.8978 0.1299; 0.5777 0.6487 0.5849; 0.6848 0.6609 0.3162; 0.5753 0.6546 0.0746; 0.6023 0.3722 0.8836; 0.6216 0.3779 0.6197; 0.6151 0.3944 0.3729; 0.6410 0.3865 0.1263; 0.6741 0.1408 0.8268; 0.5661 0.1479 0.5746; 0.6781 0.1579 0.3258; 0.5570 0.1525 0.0757; 0.3624 0.8573 0.8733; 0.3789 0.8600 0.6224; 0.3614 0.8538 0.3739; 0.3931 0.8569 0.1229; 0.4607 0.5928 0.8266; 0.3266 0.5955 0.5764; 0.4334 0.5885 0.3220; 0.3213 0.5848 0.0727; 0.3659 0.3633 0.8700; 0.3824 0.3533 0.6230; 0.3633 0.3559 0.3739; 0.3912 0.3552 0.1235; 0.4218 0.0928 0.8287; 0.3136 0.0924 0.5772; 0.4284 0.0918 0.3247; 0.3006 0.0879 0.0734; 0.1234 0.8750 0.8698; 0.1346 0.8942 0.6222; 0.1110 0.8875 0.3762; 0.1493 0.8734 0.1334; 0.1959 0.6516 0.8210; 0.0740 0.6544 0.5753; 0.1856 0.6516 0.3261; 0.0755 0.6422 0.0773; 0.1220 0.3902 0.8773; 0.1376 0.3890 0.6271; 0.1148 0.3975 0.3791; 0.1382 0.3522 0.1272; 0.1674 0.1475 0.8420; 0.0661 0.1609 0.5636; 0.1776 0.1545 0.3196"}}, "run_times": ["one phase's search with PET-MAD, and its r²SCAN+rVV10 relaxations in our DFT code, 3 runs (94 atoms): 1,306 to 1,834 s each on 4 vCPUs (AMD EPYC).", "one phase's search with PET-MAD, and its r²SCAN+rVV10 relaxations in our DFT code, 3 runs (94 atoms): 2,087 to 3,249 s each on 8 vCPUs (AMD EPYC).", "one phase's r²SCAN+rVV10 relaxations in our DFT code as a clamped film, with starts and steps from PET-MAD, 3 runs (94 atoms): 120 to 495 s each on 8 vCPUs (Intel Xeon).", "r²SCAN+rVV10 relaxations and responses to fields and strains, for 2 phases, in our DFT code (94 atoms): 3,117 s on 16 vCPUs (AMD EPYC).", "the phases relaxed again in r²SCAN, in our DFT code, with steps from PET-MAD (94 atoms): 315 s on 8 vCPUs (Intel Xeon).", "r²SCAN relaxations and responses to fields and strains, for 2 phases, in our DFT code (94 atoms): 1,331 s on 16 vCPUs (AMD EPYC).", "the phases relaxed again in PBEsol, in our DFT code, with steps from PET-MAD (94 atoms): 128 s on 8 vCPUs (AMD EPYC).", "PBEsol relaxations and responses to fields and strains, for 2 phases, in our DFT code (94 atoms): 1,379 s on 16 vCPUs (Intel Xeon).", "the phases relaxed again in LDA, in our DFT code, with steps from PET-MAD (94 atoms): 295 s on 8 vCPUs (Intel Xeon).", "LDA relaxations and responses to fields and strains, for 2 phases, in our DFT code (94 atoms): 1,296 s on 16 vCPUs (AMD EPYC).", "HSE06 single points in our DFT code, with a search for lower electronic states (94 atoms): 23 s on one H100."]}